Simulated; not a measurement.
{"formula": "MgNi2Ga", "space_group": "Fm-3m", "property": "plasma frequency and Fermi velocity", "method": {"name": "r²SCAN", "program": "The DFT code and BoltzTraP2 26.3.1", "known_error": "In our tests on 28 metals, its plasma frequencies missed the measured ones by 13% in the median and were mostly too high, most of all in the magnets Fe and FeSn, at 1.7 and 2.6 times the measured."}, "notes": ["BoltzTraP2 interpolated the bands from 145 irreducible k-points. The sums over the Fermi surface are at 300 K, without spin–orbit coupling. The plasma frequency is Drude's, unscreened. All electrons are taken to have one mean free path λ, which isn't calculated. Correlations that make electrons heavier are left out."], "values": {"plasma_frequency_eV": 6.67, "rms_fermi_velocity_1e5_m_per_s": 6.17, "resistivity_times_mean_free_path_1e-16_ohm_m2": 7.1}, "structure": {"cell": {"a": 5.85}, "sites": [["Mg", "4a", 0, 0, 0], ["Ni", "8c", 0.25, 0.25, 0.25], ["Ga", "4b", 0.5, 0.5, 0.5]], "relaxed_in": "r²SCAN", "starting_structure": "a calculated one from the Open Quantum Materials Database"}, "ground_state": {"method": "r²SCAN", "program": "dft", "energy_above_hull_meV_per_atom": 42, "magnetic_order": "none"}, "notes_on_the_results": {"notes": ["On their own k-mesh, these sums have 0.56 states per eV and atom at the Fermi level."]}, "run_times": {"this_property": ["r²SCAN single point with band energies, 3 runs (4 atoms, 1,024 k-points): from 6 s (bands at 56 k-points) to 9 s (bands at 320 k-points) on 4 vCPUs (AMD EPYC), summing to 22 s.", "BoltzTraP2, band interpolation and Boltzmann transport, 2 runs (4 atoms, 3 bands): 10 s (56 irreducible k-points) and 10 s (145 irreducible k-points) on 4 vCPUs (AMD EPYC).", "Together these used 2.8 vCPU-minutes."]}}